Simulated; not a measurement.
{"formula": "La2Pd3Sn2", "space_group": "C2/m", "property": "relaxed structure and formation energy", "method": {"name": "r²SCAN", "program": "dft", "known_error": "On alloys and other crystals with few anions or none in our tests, it missed measured formation enthalpies by 0.05 eV per atom and volumes by 1.5% on average. Its competing phases and elements may have used any of our builds. Put on one zero, their energies agreed within 0.13 meV per atom in nine of ten, but about one magnetic run in fifty ended in another state."}, "notes": ["A learned potential took the relaxation's first steps, and DFT finished it. No distortion of lower symmetry was looked for, except any that an order of spins or orbitals brings, so the crystal may be unstable against one.", "The values with spin–orbit coupling rest on a further run, with no atom moved. All the others leave it out.", "The hull is built from a list of measured and predicted phases of these elements, in the same method. Most of those were relaxed by a learned potential and then loosely by DFT, which in a few left the potential's cell as it was.", "In our tests the cohesive energies of 22 transition metals missed by 0.4 eV per atom on average, and a compound carries its elements' errors in proportion.", "The states at the Fermi level are averaged over about 0.1 eV.", "A label such as Pd1 counts that element's sites, in the structure's order.", "The formation energy is relative to double hcp La, fcc Pd (ferromagnetic in r²SCAN, unlike the real metal; the moments lower that metal by about 10 meV per Pd atom) and grey Sn.", "Our list of phases has no other structure of this formula, so none was compared.", "r²SCAN puts grey tin, the reference for Sn, about 0.1 eV per atom too far below white tin, the metal (against the real difference in Mehl et al., arXiv:2010.07168). So a metal's formation energy can be about 0.1 eV too high for each Sn atom, as our fit to measured intermetallics also finds, with a wide scatter. That changes its energy above the hull only where elemental Sn is a competing phase."], "structure": {"cell": {"a": 11.613, "b": 4.238, "c": 7.234, "beta": 114.24}, "sites": [["La", "4i", 0.3722, 0, 0.2416], ["Pd", "2a", 0, 0, 0], ["Pd", "4i", 0.1023, 0, 0.4318], ["Sn", "4i", 0.3455, 0, 0.7593]], "relaxed_in": "r²SCAN", "before_relaxation": {"source": "a calculated one from the Alexandria database", "space_group": "C2/m", "cell": {"a": 11.626, "b": 4.254, "c": 7.275, "beta": 114.3}, "sites": [["La", "4i", 0.372, 0, 0.2393], ["Pd", "2a", 0, 0, 0], ["Pd", "4i", 0.1019, 0, 0.433], ["Sn", "4i", 0.3443, 0, 0.7581]]}}, "values": {"formation_energy_eV_per_atom": -0.853, "energy_above_hull_meV_per_atom": 83, "cohesive_energy_eV_per_atom": 4.67, "band_gap_eV": 0.0, "states_at_fermi_level_per_eV_per_atom": 0.39, "unenhanced_sommerfeld_coefficient_mJ_per_K2_per_mol_of_atoms": 0.92, "density_g_per_cm3": 8.54, "volume_Å3_per_atom": 23.18, "magnetic_order": "none", "formation_energy_with_spin_orbit_eV_per_atom": -0.851, "band_gap_with_spin_orbit_eV": 0.0, "states_at_fermi_level_with_spin_orbit_per_eV_per_atom": 0.39, "dimensions_of_bonding": 3, "is_polar": false, "nearest_neighbours_Å": {"Pd–Sn": 2.73, "Pd–Pd": 2.85, "La–Pd": 3.1}, "neighbours": {"La": "6 Pd (2 at 3.10, 2 at 3.24 and 2 at 3.45 Å), 4 Sn (1 at 3.28, 2 at 3.30 and 1 at 3.37 Å) and 1 La at 3.70 Å [1 more Sn at 3.88 Å]", "Pd1": "2 Pd at 2.85 Å, 4 Sn at 2.86 Å and 4 La at 3.45 Å", "Pd2": "3 Sn (2 at 2.73 and 1 at 2.84 Å), 2 Pd at 2.85 and 2.92 Å and 4 La (2 at 3.10 and 2 at 3.24 Å)", "Sn": "5 Pd (2 at 2.73, 1 at 2.84 and 2 at 2.86 Å) and 4 La (1 at 3.28, 2 at 3.30 and 1 at 3.37 Å) [1 more La at 3.88 Å]"}, "shortest_distances_of_other_pairs_Å": {"Sn–Sn": 3.84}, "lowest_mixture_of_other_formulas": [{"formula": "LaPd2Sn", "space_group": "Pnma", "share_of_atoms": 0.571, "formation_energy_eV_per_atom": -0.9, "structure_is_from": "Alexandria"}, {"formula": "LaPdSn", "space_group": "P-62m", "share_of_atoms": 0.429, "formation_energy_eV_per_atom": -0.985, "structure_is_from": "the Materials Project"}], "energy_above_that_mixture_meV_per_atom": 83}, "notes_on_the_results": {"notes": ["No lower state came from starting with parallel or opposed spins."]}, "run_times": {"relaxation_and_ground_state": ["The learned potential PET-MAD, first guess at the structure, which DFT may not use (7 atoms): 13 s on 4 vCPUs (AMD EPYC).", "r²SCAN single point, 9 runs (7 atoms): from 11 s (72 k-points, spin-polarised) to 20 s (200 k-points, spin-polarised, light settings) on 4 vCPUs (AMD EPYC), summing to 1.9 min.", "r²SCAN single point, 5 runs: from 7 s (7 atoms, 576 k-points) to 40 s (14 atoms, 120 k-points, spin-polarised, light settings) on 16 vCPUs (AMD EPYC), summing to 98 s.", "r²SCAN relaxation (7 atoms, 240 k-points, 5 steps): 18 s on 16 vCPUs (AMD EPYC).", "r²SCAN single point with band energies (7 atoms, 288 k-points, bands at 386 k-points): 12 s on 16 vCPUs (AMD EPYC).", "r²SCAN single point with density of states (7 atoms, 108 k-points, 864-point k-mesh for the density of states): 10 s on 16 vCPUs (AMD EPYC).", "r²SCAN+SOC single point with density of states (7 atoms, 108 k-points, 864-point k-mesh for the density of states): 28 s on 16 vCPUs (AMD EPYC).", "Together these used 53 vCPU-minutes."]}}